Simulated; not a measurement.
{"material": "Au(001) on TiSi₂(001) (C49 structure)", "family": "metal films on silicides and a germanide", "design": {"metal": "Au(001)", "substrate": "C49-TiSi2(001)"}, "interface": "Au(001) on TiSi₂(001) (C49 structure)", "metal_structure": "fcc", "model": "A clean film on a clean face, at 0 K. It is strained to a common cell with at least six of its atoms to a layer, and never to a smaller one or a multiple of that, even where the two lattices match, so it usually meets the face at many different sites. The work of adhesion is the work to part them, or twice the metal's surface energy if that is less. The contact angle follows from it by the Young–Dupré equation.", "method": "r²SCAN+rVV10 with PAW at 450 eV, in the DFT code. The learned potential PET-MAD searched for the face's reconstruction and the film's placing, and DFT relaxed the lowest that it found, with the ceramic's lower half held and the film's outer layers rigid. There is no dipole correction. The metal's surface energy is for the film's own strain, by r²SCAN+rVV10, with its own PAW datasets and a smooth cutoff centred on 420 eV. The crystal was strained in the plane as the film is, and its planes' spacing was relaxed. A slab of eight such planes, with one cell in the plane and so no room to reconstruct, was relaxed, and counted from that crystal. With no strain that method gives 1.38 J/m², against 1.39 at 450 eV in the DFT code. Each material's crystal, the ceramic's surface energy and an insulator's band edges were calculated once beforehand, and aren't among this design's timed runs. The crystals and edges are from the DFT code, and a surface energy whose method isn't given above is from the DFT code.", "check_against_measurements": {"summary": "No measurement of wetting was found for these crystals, so the values are unchecked. On insulating oxides and halides, the same method's changes were 0.73 J/m² off, against 0.84 for predicting none.", "properties": {}}, "caution": "Some of these results are doubtful; see the notes after them.", "work_of_adhesion_J_per_m2": 2.61, "work_to_part_J_per_m2": 2.72, "work_to_part_before_sides_relax_J_per_m2": 3.03, "work_to_part_by_PET_MAD_J_per_m2": 2.26, "given_back_as_sides_relax_J_per_m2": {"film": 0.24, "ceramic": 0.07}, "contact_angle_degrees": 0, "metal_surface_energy_J_per_m2": 1.3, "ceramic_surface_energy_mean_of_both_faces_J_per_m2": 1.88, "first_layer_above_highest_ceramic_atom_angstrom": 1.9, "first_layer_to_nearest_ceramic_atom": {"Au–Ti": {"least_angstrom": 2.71, "mean_angstrom": 3.03, "film_atoms": 12, "film_atoms_near_the_least": 8, "near_means_within_angstrom": 0.35}, "Au–Si": {"least_angstrom": 2.43, "mean_angstrom": 2.55, "film_atoms": 12, "film_atoms_near_the_least": 12, "near_means_within_angstrom": 0.35}}, "in_the_top_angstrom_of_a_cell_of_the_bare_face": "2 Si and 1 Ti", "area_angstrom2": 94.9, "film_principal_strains": [-0.0148, -0.0454], "angle_as_laid_between_film_shortest_in_plane_bond_and_face_shortest_repeat_degrees": 37.4, "k_mesh": [3, 3, 1], "crystals": ["TiSi₂ is indexed in Cmcm, with a = 3.521 Å, b = 13.469 Å, c = 3.562 Å, as DFT relaxed it. It started from the Materials Project's entry mp-1077503, which PET-MAD relaxed first."], "structure_relaxed_by_PET_MAD": {"cell_angstrom": [[-7.852, -3.407, 0.0], [4.289, -10.221, 0.0], [0.0, 0.0, 28.613]], "elements": ["Ti", "Ti", "Ti", "Ti", "Si", "Si", "Si", "Si", "Si", "Si", "Si", "Si", "Ti", "Ti", "Ti", "Ti", "Si", "Si", "Si", "Si", "Si", "Si", "Si", "Si", "Ti", "Ti", "Ti", "Ti", "Si", "Si", "Si", "Si", "Si", "Si", "Si", "Si", "Ti", "Ti", "Ti", "Ti", "Si", "Si", "Si", "Si", "Si", "Si", "Si", "Si", "Ti", "Ti", "Ti", "Ti", "Si", "Si", "Si", "Si", "Si", "Si", "Si", "Si", "Ti", "Ti", "Ti", "Ti", "Si", "Si", "Si", "Si", "Si", "Si", "Si", "Si", "Au", "Au", "Au", "Au", "Au", "Au", "Au", "Au", "Au", "Au", "Au", "Au", "Au", "Au", "Au", "Au", "Au", "Au", "Au", "Au", "Au", "Au", "Au", "Au", "Au", "Au", "Au", "Au", "Au", "Au", "Au", "Au", "Au", "Au", "Au", "Au", "Au", "Au", "Au", "Au", "Au", "Au", "Au", "Au", "Au", "Au", "Au", "Au"], "positions_angstrom": [[-3.992, -9.877, 5.693], [-3.101, -6.47, 5.693], [-2.21, -3.063, 5.693], [2.969, -9.877, 5.693], [-0.735, -5.268, 5.5], [0.155, -1.861, 5.5], [-2.517, -12.082, 5.5], [-1.626, -8.675, 5.5], [-5.485, -7.667, 5.622], [-4.594, -4.26, 5.622], [0.585, -11.074, 5.622], [1.476, -7.667, 5.622], [0.416, -3.749, 7.372], [-6.545, -3.749, 7.372], [-1.366, -10.563, 7.372], [-0.475, -7.156, 7.372], [-2.975, -8.322, 7.392], [-2.084, -4.915, 7.392], [-1.193, -1.508, 7.392], [-3.866, -11.729, 7.392], [1.913, -5.961, 7.321], [-5.048, -5.961, 7.321], [-4.157, -2.554, 7.321], [1.022, -9.368, 7.321], [-4.014, -9.87, 9.174], [-3.123, -6.463, 9.174], [-2.233, -3.056, 9.174], [2.947, -9.87, 9.174], [-0.573, -5.31, 9.174], [0.318, -1.903, 9.174], [-2.354, -12.124, 9.174], [-1.464, -8.717, 9.174], [-5.489, -7.664, 9.174], [-4.599, -4.257, 9.174], [0.581, -11.071, 9.174], [1.472, -7.664, 9.174], [0.463, -3.76, 10.926], [-6.505, -3.765, 10.915], [-1.325, -10.57, 10.918], [-0.428, -7.167, 10.92], [-3.013, -8.309, 10.956], [-2.151, -4.917, 10.922], [-1.252, -1.474, 10.922], [-3.909, -11.72, 10.954], [1.947, -5.97, 10.949], [-5.015, -5.963, 10.952], [-4.153, -2.552, 10.933], [1.051, -9.371, 10.952], [-3.995, -9.88, 12.753], [-3.108, -6.447, 12.751], [-2.245, -3.051, 12.641], [2.942, -9.877, 12.739], [-0.625, -5.302, 12.671], [0.271, -1.877, 12.674], [-2.315, -12.147, 12.67], [-1.427, -8.724, 12.683], [-5.461, -7.676, 12.735], [-4.605, -4.239, 12.771], [0.572, -11.08, 12.761], [1.476, -7.66, 12.766], [0.437, -3.747, 14.308], [-6.597, -3.769, 14.406], [-1.38, -10.587, 14.41], [-0.503, -7.109, 14.395], [-2.791, -8.353, 14.537], [-1.96, -4.675, 14.582], [-1.206, -1.769, 14.539], [-3.686, -11.811, 14.527], [1.782, -5.925, 14.535], [-5.184, -5.93, 14.503], [-4.161, -2.551, 14.58], [0.859, -9.316, 14.528], [-1.474, -8.678, 16.628], [-3.16, -6.337, 15.932], [-2.836, -3.322, 16.617], [0.235, -10.981, 16.622], [1.208, -7.614, 16.602], [-0.496, -5.234, 16.503], [-0.149, -2.182, 16.675], [2.801, -9.946, 15.893], [-4.123, -9.859, 15.98], [-5.704, -7.539, 16.501], [-5.365, -4.514, 16.7], [-2.431, -12.163, 16.662], [-1.952, -10.36, 18.866], [-3.388, -7.948, 18.601], [-3.782, -5.246, 18.859], [-4.891, -2.613, 18.842], [0.694, -9.228, 18.876], [-0.73, -6.821, 18.774], [-1.237, -4.027, 18.904], [-2.264, -1.429, 18.781], [3.296, -8.097, 18.65], [1.921, -5.714, 18.777], [1.396, -2.918, 18.922], [0.317, -0.309, 18.812], [-1.059, -8.486, 21.063], [-2.131, -5.931, 21.063], [-3.203, -3.376, 21.063], [0.013, -11.042, 21.063], [1.558, -7.351, 21.063], [0.486, -4.796, 21.063], [-0.586, -2.24, 21.063], [2.63, -9.906, 21.063], [-3.676, -9.622, 21.063], [-4.748, -7.067, 21.063], [-5.82, -4.512, 21.063], [-2.604, -12.177, 21.063], [-1.831, -10.332, 23.113], [-2.904, -7.777, 23.113], [-3.976, -5.222, 23.113], [-5.048, -2.666, 23.113], [0.786, -9.196, 23.113], [-0.286, -6.641, 23.113], [-1.359, -4.086, 23.113], [-2.431, -1.531, 23.113], [3.403, -8.061, 23.113], [2.331, -5.505, 23.113], [1.259, -2.95, 23.113], [0.186, -0.395, 23.113]]}, "structure_relaxed_by_DFT": {"cell_angstrom": [[-7.852, -3.407, 0.0], [4.289, -10.221, 0.0], [0.0, 0.0, 28.613]], "elements": ["Ti", "Ti", "Ti", "Ti", "Si", "Si", "Si", "Si", "Si", "Si", "Si", "Si", "Ti", "Ti", "Ti", "Ti", "Si", "Si", "Si", "Si", "Si", "Si", "Si", "Si", "Ti", "Ti", "Ti", "Ti", "Si", "Si", "Si", "Si", "Si", "Si", "Si", "Si", "Ti", "Ti", "Ti", "Ti", "Si", "Si", "Si", "Si", "Si", "Si", "Si", "Si", "Ti", "Ti", "Ti", "Ti", "Si", "Si", "Si", "Si", "Si", "Si", "Si", "Si", "Ti", "Ti", "Ti", "Ti", "Si", "Si", "Si", "Si", "Si", "Si", "Si", "Si", "Au", "Au", "Au", "Au", "Au", "Au", "Au", "Au", "Au", "Au", "Au", "Au", "Au", "Au", "Au", "Au", "Au", "Au", "Au", "Au", "Au", "Au", "Au", "Au", "Au", "Au", "Au", "Au", "Au", "Au", "Au", "Au", "Au", "Au", "Au", "Au", "Au", "Au", "Au", "Au", "Au", "Au", "Au", "Au", "Au", "Au", "Au", "Au"], "positions_angstrom": [[-3.992, -9.877, 5.693], [-3.101, -6.47, 5.693], [-2.21, -3.063, 5.693], [2.969, -9.877, 5.693], [-0.735, -5.268, 5.5], [0.155, -1.861, 5.5], [-2.517, -12.082, 5.5], [-1.626, -8.675, 5.5], [-5.485, -7.667, 5.622], [-4.594, -4.26, 5.622], [0.585, -11.074, 5.622], [1.476, -7.667, 5.622], [0.416, -3.749, 7.372], [-6.545, -3.749, 7.372], [-1.366, -10.563, 7.372], [-0.475, -7.156, 7.372], [-2.975, -8.322, 7.392], [-2.084, -4.915, 7.392], [-1.193, -1.508, 7.392], [-3.866, -11.729, 7.392], [1.913, -5.961, 7.321], [-5.048, -5.961, 7.321], [-4.157, -2.554, 7.321], [1.022, -9.368, 7.321], [-4.014, -9.87, 9.174], [-3.123, -6.463, 9.174], [-2.233, -3.056, 9.174], [2.947, -9.87, 9.174], [-0.573, -5.31, 9.174], [0.318, -1.903, 9.174], [-2.354, -12.124, 9.174], [-1.464, -8.717, 9.174], [-5.489, -7.664, 9.174], [-4.599, -4.257, 9.174], [0.581, -11.071, 9.174], [1.472, -7.664, 9.174], [0.45, -3.754, 10.952], [-6.509, -3.752, 10.951], [-1.334, -10.569, 10.946], [-0.439, -7.166, 10.946], [-3.007, -8.312, 10.963], [-2.128, -4.917, 10.938], [-1.225, -1.482, 10.937], [-3.893, -11.721, 10.963], [1.942, -5.97, 10.965], [-5.016, -5.963, 10.968], [-4.142, -2.552, 10.955], [1.052, -9.37, 10.963], [-3.995, -9.879, 12.78], [-3.109, -6.454, 12.777], [-2.228, -3.048, 12.695], [2.96, -9.875, 12.772], [-0.627, -5.305, 12.693], [0.287, -1.874, 12.695], [-2.347, -12.13, 12.703], [-1.459, -8.723, 12.698], [-5.465, -7.672, 12.77], [-4.582, -4.244, 12.805], [0.593, -11.076, 12.784], [1.489, -7.666, 12.789], [0.412, -3.742, 14.339], [-6.574, -3.756, 14.426], [-1.359, -10.583, 14.412], [-0.488, -7.134, 14.39], [-2.814, -8.364, 14.565], [-1.989, -4.755, 14.584], [-1.173, -1.663, 14.529], [-3.716, -11.783, 14.574], [1.81, -5.929, 14.543], [-5.168, -5.933, 14.511], [-4.14, -2.536, 14.56], [0.899, -9.324, 14.548], [-1.435, -8.74, 16.616], [-3.199, -6.379, 16.01], [-2.963, -3.457, 16.625], [0.239, -11.056, 16.638], [1.187, -7.597, 16.594], [-0.513, -5.271, 16.497], [-0.286, -2.216, 16.721], [2.788, -9.908, 16.03], [-4.121, -9.842, 16.094], [-5.76, -7.527, 16.5], [-5.504, -4.576, 16.773], [-2.41, -12.164, 16.667], [-1.929, -10.368, 18.838], [-3.53, -8.055, 18.475], [-3.791, -5.323, 18.838], [-4.907, -2.654, 18.837], [0.716, -9.226, 18.84], [-0.882, -6.901, 18.683], [-1.272, -4.056, 18.868], [-2.288, -1.459, 18.763], [3.296, -8.069, 18.614], [1.761, -5.76, 18.699], [1.349, -2.945, 18.912], [0.286, -0.299, 18.779], [-1.039, -8.49, 20.973], [-2.111, -5.935, 20.973], [-3.183, -3.38, 20.973], [0.033, -11.045, 20.973], [1.578, -7.354, 20.973], [0.506, -4.799, 20.973], [-0.566, -2.244, 20.973], [2.65, -9.909, 20.973], [-3.656, -9.626, 20.973], [-4.728, -7.07, 20.973], [-5.8, -4.515, 20.973], [-2.584, -12.181, 20.973], [-1.811, -10.335, 23.023], [-2.884, -7.78, 23.023], [-3.956, -5.225, 23.023], [-5.028, -2.67, 23.023], [0.806, -9.2, 23.023], [-0.266, -6.644, 23.023], [-1.339, -4.089, 23.023], [-2.411, -1.534, 23.023], [3.423, -8.064, 23.023], [2.351, -5.509, 23.023], [1.279, -2.954, 23.023], [0.206, -0.398, 23.023]]}, "work_of_adhesion_is_capped": "The calculated work to part is larger than the metal's own work of cohesion, so the work of adhesion is the latter. The work to part is the interface's, and a margin of under about 0.1 J/m² doesn't settle which would break first.", "notes_on_the_results": {"warnings": ["The first layer's atoms have moved sideways against one another by 0.6 Å in rms, so that layer has turned or rearranged under the rest of the film, and the results are for that structure. In PET-MAD this placing takes 2.26 J/m² to part, against a median of 2.26 for all 16.", "To fit the cell, the film's area is reduced by over 5%. The metal's surface energy is that strained film's. The comparison with measurements used unstrained ones, so it doesn't test this one.", "The work to part, the contact angle and any cap on the work of adhesion are the strained film's too. A thick film or a drop would shed the strain, and its values would need a less strained cell."]}, "run_times": ["search of a film's placings with PET-MAD (120 atoms): 130 s on 16 vCPUs (AMD EPYC).", "r²SCAN+rVV10 relaxation of a slab, 5 runs (48 to 120 atoms): 60 to 1,839 s each on 16 vCPUs (AMD EPYC, Intel Xeon).", "r²SCAN+rVV10 relaxation of a metal's crystal and slab, 2 runs (8 atoms): 34 to 52 s each on 16 vCPUs (Intel Xeon)."]}